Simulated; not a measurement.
{"property": "capture of carriers at a defect's level", "host": "wurtzite AlN", "formula": "AlN", "space_group": "P6_3mc", "defect": "Os on a site of Al", "symbol": "Os_Al", "level": "(+3/+2)", "series": ["Capture at the levels of Os_Al in wurtzite AlN", "Capture at the (+3/+2) level of Os_Al in wurtzite AlN, alone and with a neighbouring defect", "Capture at the (+3/+2) level of defects on a site of Al in wurtzite AlN", "Capture at the (+3/+2) level of Os on a cation's site, in several hosts"], "method": "Every value is calculated by DFT, and not measured, in our plane-wave PAW DFT code. Each is under its method's name: the screened hybrid HSE06; DD-r²SCAN, which is r²SCAN with a share of 1/ε∞ = 0.236 of unscreened exact exchange; the middle-range hybrid HISS; or plain r²SCAN, whose gap is too narrow. The cell has 160 sites, on r²SCAN's lattice, with one mean-value k-point and smooth cutoffs centred on 480 eV (HSE06 and HISS) and 540 eV (DD-r²SCAN and r²SCAN). Each charge's start came from a search of many sites, shapes and spins in r²SCAN and HSE06. HSE06 relaxed those starts. To find two states that a downhill path joins, one charge's structure is then given the other charge and relaxed. Each method relaxed both states at those spins, and followed each along the line through the minima, with closed shells kept unpolarised. Lower electronic states were searched for at both minima's structures, and not at the other points. The points take a looser SCF tolerance than the default, which moved a test's energy by under 0.2 meV. Where the carrier leaves its orbital on the defect, the difference of the two curves is extended as a straight line. Levels have Kumagai and Oba's correction (Phys. Rev. B 89, 195205), and count from that method's own band edges. The ions beyond the cell are added, as a second vibration that a point charge displaces, to the relaxation energies, Huang–Rhys factors, light, barriers and cross-sections. Cross-sections follow Alkauskas, Yan and Van de Walle (Phys. Rev. B 90, 075202), on each method's anharmonic curves. All take HSE06's electron–phonon coupling with the bands within 26 meV of the edge, uncorrected for the cell's charge, and a point charge's Sommerfeld factor at HSE06's harmonic mean mass. That analysis is by our own code. There is no spin–orbit coupling, dispersion term, vibrational entropy or narrowing of the gap by vibrations.", "lab_check": {"result": "This kind missed most of the marks that were set before it was compared with measurements. Only its levels passed. The figures are HSE06's, mostly for Si, Ge and GaN, and no gate oxide or silicon nitride was checked.", "levels": "Passed in HSE06 and DD-r²SCAN, and missed in the other two. 55 of 57 were found, and missed by 0.13 eV on average (10% of the gap), and by up to 0.67. DD-r²SCAN's missed by 0.13, HISS's by 0.18 and r²SCAN's by 0.28. Differences within a host missed by 0.14 eV, which is 90% of their mean size, though those over 0.2 eV had the right sign in 93% of pairs. The only three in oxides (Ga₂O₃ and ZnO) were all about 0.4 eV too shallow (34 to 71% of their depth). HSE06's gaps of GaN and AlN are 8% too narrow, and the other hybrids' 5 to 16% too wide. Oxides' gaps may be further off.", "relaxation_energies": "Missed. 20 were too large by 0.17 eV on average (53% of the measured mean), as an offset and not a factor, and the other hybrids' were larger still. In GaN about 0.07 eV of that comes from how the measured ones are defined. Changes within a host were good to 28%, and those over 0.1 eV had the right sign in 96% of pairs. Ten phonon energies were 37% too low, largely as they leave out the ions beyond the cell.", "light": "Missed. All 16 energies were too low, by 0.45 eV on average (17%; DD-r²SCAN's missed by 12% and HISS's by 11%) and by up to 1.3 in ZnO, though changes over 0.2 eV within a host all had the right sign. Ten widths in GaN were within 11% on average, but their order was unreliable.", "cross_sections": "Missed badly. 30 of 44 got a value. The 16 that release under three times their relaxation energy were off by a median factor of 10, and by up to 10⁵. The other 14 were off by a median factor of about 6,000, and by up to 10¹⁰ or more, nearly all too low, as were all 7 at attractive centres.", "barriers": "Missed. The cross-sections' own had a value for only 11, which missed by 0.02 eV on average, or as much as their size. Of the 16 classical barriers on the curves, 8 were under 0.1 eV, and the rest were 0.12 to 2.3 eV. So a high barrier or a small cross-section here doesn't show that the real capture is slow."}, "known_error": "A random sample, of 69 levels of 25 defects, was repeated in HSE06 in a cell about twice as large, at one k-point. In gaps over 2 eV the levels moved by 0.3% of the gap on average, the relaxation energies by 1.5% of their mean and the barriers by 5% of theirs. In narrower gaps those were 1.3%, 7% and 27%, the last mostly in a few cases. Cross-sections typically moved under twofold, but at worst by over 10⁵ (in Ge). By the later, fuller set of those repeats, about one in nine distances between the minima, and one in seven Huang–Rhys factors, moved by 10% or more. Searching 26 crossings in all coordinates changed their barriers by about 20% of their mean, and lowered 5 by over 0.1 eV. In a small cell, VASP's HSE06 repeated 172 sums of the two relaxation energies to 0.3% of their mean in the wider gaps, and to 0.5% in the narrower. In one more it ended in another electronic state, and was 55% higher. A barrier that rests on an extended curve is rough. Searching 47 defects again, with three times the random moves, found a state that was over 0.1 eV lower at 5 of their 154 stable charges (3%), all in oxides.", "definitions": "Q is the mass-weighted distance along the straight line from the higher charge's minimum (x = 0) to the lower's (x = 1). A charge's relaxation energy is its energy at the other's structure above its own minimum. Its phonon energy is from the cell's curvature along Q about that minimum, and its Huang–Rhys factor counts the phonons in its relaxation. A barrier on the curves is the least classical energy at which the two states meet, with the carrier at its band's edge. Tunnelling or a crossing off the line can make a real activation energy far lower, and a repulsive centre's field adds to it. Marcus's is (released − λ)²/4λ, for the mean relaxation energy λ, where the two are within twofold. A capture is inverted if it releases more than the final charge's relaxation energy. Light's energies are vertical ones, between the level and that band's edge. They're given where they lie in the gap and both charges keep the carrier on the defect, and don't show that it glows. A width is at half height, for a Gaussian. It takes one vibration along the line for all those in the cell, and so is narrower than they would give wherever soft and stiff ones both take part. A cross-section is for direct capture by many phonons alone, into one final structure, and is the coefficient over √(3kT/m), with the density-of-states mass. It leaves out capture through excited or hydrogen-like states, other vibrations, Auger capture and light, so a real one can be far larger. The carrier is taken to be in its band, though many oxides trap holes by themselves. A host's atom between the sites, with an empty site beside it, has sometimes just swung aside by about 1 Å, with its bonds whole. A small v is a vacancy.", "band_gap_eV": {"HSE06": 5.59, "DD-r²SCAN": 6.65, "HISS": 6.62, "r²SCAN": 4.91}, "level_above_valence_band_eV": {"HSE06": 0.51, "DD-r²SCAN": 0.97, "HISS": 0.76, "r²SCAN": 0.15}, "distance_between_the_minima_u½Å": {"HSE06": 1.86, "DD-r²SCAN": 1.86, "HISS": 1.91, "r²SCAN": 1.77}, "longest_move_of_an_atom_Å": {"HSE06": 0.11, "DD-r²SCAN": 0.11, "HISS": 0.11, "r²SCAN": 0.11}, "part_of_each_relaxation_energy_from_ions_beyond_the_cell_eV": 0.2, "states": [{"charge": 3, "net_spin_μB": 2, "structure_in_HSE06": "One Os lies on a 4-fold site of Al, with 4 N at 1.86 to 1.90 Å.", "relaxation_energy_eV": {"HSE06": 0.69, "DD-r²SCAN": 0.73, "HISS": 0.76, "r²SCAN": 0.62}, "phonon_energy_meV": {"HSE06": 35, "DD-r²SCAN": 36, "HISS": 36, "r²SCAN": 34}, "Huang_Rhys_factor": {"HSE06": 16.0, "DD-r²SCAN": 16.0, "HISS": 17.0, "r²SCAN": 14.0}}, {"charge": 2, "net_spin_μB": 1, "structure_in_HSE06": "One Os lies on a 4-fold site of Al, with 4 N at 1.87 to 2.01 Å.", "relaxation_energy_eV": {"HSE06": 0.7, "DD-r²SCAN": 0.73, "HISS": 0.77, "r²SCAN": 0.64}, "phonon_energy_meV": {"HSE06": 35, "DD-r²SCAN": 37, "HISS": 37, "r²SCAN": 35}, "Huang_Rhys_factor": {"HSE06": 16.0, "DD-r²SCAN": 16.0, "HISS": 17.0, "r²SCAN": 14.0}}], "electron_capture": {"reaction": "Os_Al(+3) + e⁻ → Os_Al(+2)", "centre": "attractive", "energy_released_eV": {"HSE06": 5.09, "DD-r²SCAN": 5.68, "HISS": 5.85, "r²SCAN": 4.75}, "barrier_rests_on_an_extended_curve_in": "HSE06, DD-r²SCAN, HISS and r²SCAN", "barrier_on_the_curves_eV": {"HSE06": "over 2.5", "DD-r²SCAN": "over 2.5", "HISS": "over 2.5", "r²SCAN": "over 2.5"}, "Marcus's_barrier_eV": {"HSE06": "over 2.5", "DD-r²SCAN": "over 2.5", "HISS": "over 2.5", "r²SCAN": "over 2.5"}, "emitted_light_eV": {"HSE06": 4.39, "DD-r²SCAN": 4.95, "HISS": 5.08, "r²SCAN": 4.11}, "its_width_at_0_K_eV": {"HSE06": 0.46, "DD-r²SCAN": 0.47, "HISS": 0.48, "r²SCAN": 0.45}, "absorbed_light_that_frees_the_carrier_eV": {"DD-r²SCAN": 6.41, "HISS": 6.62}, "doubts_on_the_cross_section": "In HSE06 the capture releases over three times its relaxation energy, where one vibration gives far too little, and other routes usually take over. An attractive centre often captures much faster through its hydrogen-like states.", "direct_multiphonon_cross_section_at_300_K_cm²": {"HSE06": "under 1e-24", "DD-r²SCAN": "under 1e-24", "HISS": "under 1e-24", "r²SCAN": "under 1e-24"}, "in_HSE06": {"coupling_eV_per_u½Å": 0.011, "coupling_taken_at": "Os_Al(+2)", "Sommerfeld_factor_at_300_K": 33.0}}, "hole_capture": {"reaction": "Os_Al(+2) + h⁺ → Os_Al(+3)", "centre": "repulsive", "energy_released_eV": {"HSE06": 0.51, "DD-r²SCAN": 0.97, "HISS": 0.76, "r²SCAN": 0.15}, "barrier_on_the_curves_eV": {"HSE06": 0.01, "DD-r²SCAN": 0.02, "HISS": 0.0, "r²SCAN": 0.09}, "Marcus's_barrier_eV": {"HSE06": 0.01, "DD-r²SCAN": 0.02, "HISS": 0.0, "r²SCAN": 0.09}, "emitted_light_eV": {"DD-r²SCAN": 0.24}, "absorbed_light_that_frees_the_carrier_eV": {"HSE06": 1.2, "DD-r²SCAN": 1.7, "HISS": 1.54, "r²SCAN": 0.8}, "doubts_on_the_cross_section": "The coupling along the line is very weak, as it is where symmetry forbids it, so other vibrations, or a band just past the edge, may carry the capture. The coupling is that of one of several orbitals of nearly the same energy, so the carrier's own may differ. A point charge overstates the repulsion of so heavy or weakly screened a carrier.", "direct_multiphonon_cross_section_at_300_K_cm²": {"HSE06": "under 1e-24", "DD-r²SCAN": "under 1e-24", "HISS": "under 1e-24", "r²SCAN": "under 1e-24"}, "in_HSE06": {"coupling_eV_per_u½Å": 0.0001, "coupling_taken_at": "Os_Al(+3)", "Sommerfeld_factor_at_300_K": 4.3e-06}}, "agreement_between_methods": {"the_level_lies": {"in the gap's lower half": "HSE06, DD-r²SCAN, HISS and r²SCAN"}, "the_lower_barrier_on_the_curves_is": {"the hole's": "HSE06, DD-r²SCAN, HISS and r²SCAN"}, "the_electron's_capture_is": {"inverted": "HSE06, DD-r²SCAN, HISS and r²SCAN"}, "the_hole's_capture_is": {"not inverted": "HSE06 and r²SCAN", "inverted": "DD-r²SCAN and HISS"}, "range_of_λ_among_the_hybrids_as_percent_of_its_mean": 11}, "atoms_in_HSE06": {"orbital_that_takes_the_carrier": "By Löwdin's projections at x = 0.5 and one k-point, which can make like atoms differ, it has 56% on Os1 (mostly d), 10% on N1 (mostly p), 8% on N4 (mostly p) and 5% on N2 (mostly p), and 1% on the half of the atoms that is furthest from the defect.", "bonds_and_near_distances_that_change_most_Å_from_+3_to_+2": ["N4–Os1 1.901 → 2.008", "Al1–N1 2.029 → 1.944", "N1–Os1 1.858 → 1.937", "Al3–N4 2.008 → 1.946", "N4–Al4 2.011 → 1.955", "N1–Al2 1.998 → 1.942"], "columns": "atom | place at x = 0, in Å from the defect's middle | move to x = 1, in Å | moments at x = 0 and 1, in μB | Bader charges likewise", "nearest_atoms": ["Os1 | 0.00 0.00 0.00 | -0.05 0.03 -0.10 | 1.13 0.64 | 1.90 1.67", "N1 | 1.56 -0.90 -0.48 | 0.04 -0.02 -0.01 | 0.13 0.02 | -1.80 -1.95", "N2 | 0.00 1.80 -0.48 | 0.03 0.07 0.00 | 0.13 0.08 | -1.80 -1.90", "N3 | -1.56 -0.90 -0.48 | -0.05 -0.06 0.00 | 0.13 0.08 | -1.80 -1.90", "N4 | 0.00 0.00 1.90 | 0.01 0.00 0.01 | 0.16 0.05 | -1.82 -1.98", "Al1 | 1.59 -0.92 -2.50 | 0.01 -0.01 0.07 | 0.02 0.00 | 2.48 2.48", "Al2 | 3.20 0.04 0.15 | -0.04 -0.02 0.01 | 0.01 0.01 | 2.48 2.48", "Al3 | 1.62 -0.94 2.63 | -0.04 0.02 -0.03 | 0.02 0.00 | 2.48 2.48", "Al4 | 0.00 1.87 2.63 | 0.00 -0.05 -0.02 | 0.02 0.01 | 2.48 2.48"]}, "curves_in_HSE06": {"columns": "x | Q in u½Å | the cell's energy in eV above its own minimum, of Os_Al(+3) | of Os_Al(+2). Brackets mark a point that the curve leaves out, as one charge's electrons are changing their state there or before it, and a dash one that wasn't obtained.", "points": ["-2.19 | -4.07 | 2.624 | –", "-1.64 | -3.04 | 1.415 | –", "-1.09 | -2.02 | 0.608 | –", "-0.53 | -0.99 | 0.143 | (1.082)", "0.00 | 0.00 | 0.000 | 0.495", "0.25 | 0.47 | 0.031 | 0.284", "0.50 | 0.93 | 0.123 | 0.127", "0.75 | 1.40 | 0.275 | 0.032", "1.00 | 1.86 | 0.485 | 0.000", "1.52 | 2.83 | 1.110 | 0.143", "2.07 | 3.85 | 2.014 | 0.603", "2.62 | 4.88 | (2.915) | 1.403", "3.20 | 5.95 | – | 2.602"]}, "host_crystal": {"primitive_cell_Å": ["3.1071 0.0000 0.0000", "-1.5536 2.6908 0.0000", "0.0000 0.0000 4.9789"], "supercell_matrix": [[-4, 0, 0], [1, -2, 2], [2, 5, 0]], "nearest_image_Å": 12.4, "means_over_directions_in_r²SCAN": {"optical_permittivity": 4.24, "static_permittivity": 8.23, "mean_longitudinal_optical_phonon_meV": 113}, "masses_of_one_band_and_valley_in_HSE06": {"electron": {"density_of_states": 0.3, "harmonic_mean": 0.3}, "hole": {"density_of_states": 1.6, "harmonic_mean": 0.64}}}, "run_times": ["HSE06 relaxation and search for lower electronic states in our DFT code, 3 runs (160 atoms): 17 to 33 s each on one H100.", "HSE06 in our DFT code: both charges' relaxations, the points of both curves, and the searches for lower electronic states (160 atoms): 166 s on one H100.", "HSE06 relaxation of the perfect supercell, and band edges in the primitive cell, in our DFT code (160 atoms): 16 s on one H200.", "HSE06 electron–phonon couplings with the band edges in our DFT code (160 atoms): 113 s on one H100.", "DD-r²SCAN in our DFT code: both charges' relaxations, the points of both curves, and the searches for lower electronic states (160 atoms): 265 s on one H100.", "DD-r²SCAN relaxation of the perfect supercell, and band edges in the primitive cell, in our DFT code (160 atoms): 15 s on one H200.", "HISS in our DFT code: both charges' relaxations, the points of both curves, and the searches for lower electronic states (160 atoms): 222 s on one H100.", "HISS relaxation of the perfect supercell, and band edges in the primitive cell, in our DFT code (160 atoms): 34 s on one H200.", "r²SCAN in our DFT code: both charges' relaxations, the points of both curves, and the searches for lower electronic states (160 atoms): 526 s on 32 vCPUs (AMD EPYC).", "r²SCAN relaxation of the perfect supercell, and band edges in the primitive cell, in our DFT code (160 atoms): 20 s on one H200."]}